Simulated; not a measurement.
{"formula": "RbCrP2Se6S", "space_group": "C2", "property": "relaxed structure and formation energy", "method": {"name": "r²SCAN+rVV10", "program": "dft"}, "notes": ["A learned potential took the relaxation's first steps, and DFT finished it. No distortion of lower symmetry was looked for, except any that an order of spins or orbitals brings, so the crystal may be unstable against one.", "The hull is built from a list of measured and predicted phases of these elements, in the same method. Most of those were relaxed by a learned potential and then loosely by DFT, which in a few left the potential's cell as it was.", "In our tests the cohesive energies of 22 transition metals missed by 0.4 eV per atom on average, and a compound carries its elements' errors in proportion.", "A label such as Se1 counts that element's sites, in the structure's order.", "The formation energy is relative to bcc Rb, antiferromagnetic bcc Cr, black P (measured enthalpies usually start from red P or else from white P, which lies higher), trigonal Se and orthorhombic S₈.", "Our list of phases has no other structure of this formula, so none was compared.", "Its gap is called direct or indirect in the zone of the magnetic cell, which is twice as large as the crystal's primitive cell and folds its bands.", "Without a U, the gap in r²SCAN+rVV10 of a compound with moments on an open d shell can be several times too narrow.", "r²SCAN+rVV10 can choose the wrong magnetic order, or give one to a crystal that really has none."], "values": {"formation_energy_eV_per_atom": -0.552, "energy_above_hull_meV_per_atom": 4, "cohesive_energy_eV_per_atom": 3.37, "band_gap_eV": 1.74, "gap_is_direct": false, "least_direct_gap_eV": 1.76, "density_g_per_cm3": 3.96, "volume_Å3_per_atom": 26.88, "magnetic_order": "antiferromagnetic", "kind_of_order_is_decided_in_this_method": true, "net_moment_μB_per_formula_unit": 0.0, "dimensions_of_bonding": 3, "is_polar": true, "nearest_neighbours_Å": {"P–S": 2.15, "P–Se": 2.18, "Cr–Se": 2.52, "Rb–S": 3.43}, "neighbours": {"Rb": "2 S at 3.43 Å and 8 Se at 3.53 to 3.98 Å [4 more Se at 4.60 to 4.65 Å]", "Cr": "6 Se (2 at 2.52, 2 at 2.55 and 2 at 2.57 Å) [CrSe₆ octahedron, angles 84 to 103°]", "P": "1 S at 2.15 Å and 3 Se at 2.18 Å", "Se1 and Se2": "1 P at 2.18 Å, 1 Cr at 2.52 to 2.55 Å (P–Se–Cr 86 to 113°) and 1 Rb at 3.53 to 3.65 Å", "Se3": "1 P at 2.18 Å, 1 Cr at 2.57 Å (P–Se–Cr 85°) and 2 Rb at 3.93 and 3.98 Å", "S": "2 P at 2.15 Å (110° apart) and 2 Rb at 3.43 Å"}, "shortest_distances_of_other_pairs_Å": {"Rb–P": 4.15}, "lowest_mixture_of_other_formulas": [{"formula": "RbCrP2Se7", "space_group": "C2", "share_of_atoms": 0.857, "formation_energy_eV_per_atom": -0.526, "structure_is_from": "OQMD"}, {"formula": "RbCrP2S7", "space_group": "C2", "share_of_atoms": 0.143, "formation_energy_eV_per_atom": -0.731, "structure_is_from": "OQMD"}], "energy_above_that_mixture_meV_per_atom": 4}, "structure": {"cell": {"a": 8.91, "b": 10.176, "c": 6.601, "beta": 98.9}, "sites": [["Rb", "2a", 0, 0, 0], ["Cr", "2b", 0, 0.5597, 0.5], ["P", "4c", 0.1981, 0.2131, 0.5748], ["Se", "4c", 0.1466, 0.3898, 0.7371], ["Se", "4c", 0.1591, 0.5812, 0.2168], ["Se", "4c", 0.1835, 0.73, 0.69], ["S", "2b", 0, 0.0913, 0.5]], "relaxed_in": "r²SCAN+rVV10", "before_relaxation": {"source": "a calculated one from the Open Quantum Materials Database", "space_group": "C2", "cell": {"a": 9.018, "b": 10.363, "c": 6.928, "beta": 98.23}, "sites": [["Rb", "2a", 0, 0, 0], ["Cr", "2b", 0, 0.5848, 0.5], ["P", "4c", 0.1965, 0.238, 0.5722], ["Se", "4c", 0.1463, 0.4173, 0.7216], ["Se", "4c", 0.1597, 0.608, 0.2286], ["Se", "4c", 0.1796, 0.7493, 0.6809], ["S", "2b", 0, 0.118, 0.5]]}}, "notes_on_the_results": {"notes": ["Through its 6 Se, Cr shares edges with 2 P, and corners with 2 P. Through its 3 Se and 1 S, P shares an edge with 1 Cr, and corners with 1 Cr and 1 P (P–S–P 110°). That count leaves out Rb."], "on_the_method": {"known_error": "On compounds with a large volume per atom in our tests, it missed measured formation enthalpies by 0.06 eV per atom and volumes by 1.7% on average. Its competing phases and elements may have used any of our builds. Put on one zero, their energies agreed within 0.13 meV per atom in nine of ten, but about one magnetic run in fifty ended in another state."}}, "run_times": {"relaxation_and_ground_state": ["The learned potential PET-OMat, first guess at the structure, which DFT may not use (11 atoms): 11 s on 4 vCPUs (AMD EPYC).", "r²SCAN+rVV10 single point, 7 runs (11 atoms): from 15 s (48 k-points, spin-polarised, light settings) to 53 s (50 k-points, spin-polarised, light settings) on 4 vCPUs (Intel Xeon), summing to 3.5 min.", "r²SCAN+rVV10 single point, 7 runs (spin-polarised): from 12 s (22 atoms, 20 k-points, light settings) to 98 s (22 atoms, 72 k-points) on 16 vCPUs, summing to 3.2 min.", "r²SCAN+rVV10 relaxation (11 atoms, 36 k-points, spin-polarised, 7 steps): 17 s on 16 vCPUs (Intel Xeon).", "r²SCAN+rVV10 single point with band energies, 3 runs (22 atoms, 72 k-points, spin-polarised): from 52 s (bands at 11 k-points) to 2.3 min (bands at 64 k-points) on 16 vCPUs (Intel Xeon), summing to 4.4 min.", "Together these used 2.4 vCPU-hours."]}}